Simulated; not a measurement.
{"formula": "TbPd2Sn", "space_group": "Fm-3m", "property": "plasma frequency and Fermi velocity", "method": {"name": "r²SCAN", "program": "Our DFT code and BoltzTraP2 26.3.1", "known_error": "In our tests on 28 metals, its plasma frequencies missed the measured ones by 13% in the median and were mostly too high, most of all in the magnets Fe and FeSn, at 1.7 and 2.6 times the measured."}, "notes": ["BoltzTraP2 interpolated the bands from 560 irreducible k-points. The sums over the Fermi surface are at 300 K, without spin–orbit coupling. The plasma frequency is Drude's, unscreened. All electrons are taken to have one mean free path λ, which isn't calculated. Correlations that make electrons heavier are left out.", "The remaining notes are on the crystal's structure and ground state.", "A real form can lie above another if it is made at high pressure or temperature. DFT can also misrank two forms, as r²SCAN puts rutile above anatase, and hcp Co above bcc.", "Tb is calculated as trivalent, with its 4f electrons held in the core, so their moment and levels are left out. Its PAW file is pslibrary's, regenerated with an added f projector that was set by agreement with VASP.", "The ground state's values with spin–orbit coupling are our DFT code's without it, plus the changes that VASP finds in r²SCAN, since our DFT code can't add it with our PAW files that hold 4f electrons in the core."], "caution": "The crystal's structure or ground state is in some doubt; see the notes after the results.", "values": {"plasma_frequency_eV": 4.47, "rms_fermi_velocity_1e5_m_per_s": 5.53, "resistivity_times_mean_free_path_1e-16_ohm_m2": 14.4}, "structure": {"cell": {"a": 6.756}, "sites": [["Tb", "4a", 0, 0, 0], ["Pd", "8c", 0.25, 0.25, 0.25], ["Sn", "4b", 0.5, 0.5, 0.5]], "relaxed_in": "r²SCAN", "starting_structure": "a measured one from the Crystallography Open Database"}, "ground_state": {"method": "r²SCAN", "program": "our DFT code", "energy_above_hull_meV_per_atom": 22, "magnetic_order_without_4f_moments": "none"}, "notes_on_the_results": {"notes": ["On their own k-mesh, these sums have 0.48 states per eV and atom at the Fermi level.", "The remaining notes are on the crystal's structure and ground state.", "The crystal lies 22 meV per atom above another structure of this formula, one built by analogy with a form of TbPt₂Sn, in space group P6_3/mmc."]}, "run_times": {"this_property": ["Our DFT code, r²SCAN single point with band energies, 7 runs (4 atoms, 8×8×8 k-mesh): from 7 s (bands at 45 k-points) to 24 s (bands at 320 k-points) on 4 vCPUs (AMD EPYC), summing to 1.9 min.", "BoltzTraP2, band interpolation and Boltzmann transport, 4 runs (4 atoms, 4 bands): from 8 s (220 irreducible k-points) to 12 s (560 irreducible k-points) on 4 vCPUs, summing to 38 s.", "Together these used 10 vCPU-minutes."]}}